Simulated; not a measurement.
{"formula": "K2MnInCl6", "space_group": "P-1", "property": "orbital make-up of the electronic states", "method": {"name": "r²SCAN+U+rVV10 (U = 1.7 eV on Mn), with Löwdin's projections of the states", "program": "our DFT code", "known_error": "In our tests on eleven compounds of Cr to Ni, VASP's U, which acts on other orbitals than our DFT code's, gave the d states 1 to 9 points more of the valence edge, in one made the lowest empty state another band's, and moved the d states' centre up by up to 0.4 eV and the anion's p down by up to 0.6 in the five where those were compared, while another choice of orbitals often changes a share by 10 to 60% of itself."}, "notes": ["Our DFT code projects the states on free atoms' orbitals, made orthogonal by Löwdin's method, and our own script averages over energy, so counts and shares are approximate.", "A shell's centre is the mean energy of the middle 80% of its filled states, over all its element's atoms, and its marks are the means around their 10% and 90% points. Its count includes its share of the bonds, so a formally empty shell has one too.", "Energies are from the valence-band top, and states are counted down to −12 eV, or −17 for K 3p, In 5s, In 5p and Cl 3p. A shell may have gaps between its marks, so its centre is a mean and needn't be a level. Weight in a distant band can pull a mark far out, and the centre too.", "The U lowers the filled states of the shell that it acts on and raises the empty ones, so these figures depend on its size.", "The shares of the highest filled and the lowest empty state are means over any states that are degenerate with them. Those within 0.3 eV can differ, since a flatter band nearby can outweigh that state.", "The rest of the states lies in shells that aren't named, such as most elements' outer s, or in no orbital, as between the atoms. Most metals' empty p shells aren't projected on, so their neighbours' counts and shares take in part of that weight.", "These states are calculated without spin–orbit coupling, which would split In 5p.", "The remaining notes are on the crystal's structure and ground state.", "In our tests on five chlorides and bromides, the gap in r²SCAN with a U was up to 1.5 eV too narrow.", "r²SCAN+U+rVV10 can choose the wrong magnetic order, or give one to a crystal that really has none."], "caution": "The crystal's structure or ground state is in some doubt; see the notes after the results.", "values": {"filled_shells": {"K 3p": {"electrons_per_atom": 6.0, "centre_eV": -13.22, "lower_mark_eV": -13.4, "upper_mark_eV": -13.1}, "Mn 3d": {"electrons_per_atom": 5.2, "centre_eV": -3.83, "lower_mark_eV": -5.0, "upper_mark_eV": -1.8}, "In 5s": {"electrons_per_atom": 1.4, "centre_eV": -3.58, "lower_mark_eV": -10.0, "upper_mark_eV": -0.2}, "In 5p": {"electrons_per_atom": 1.1, "centre_eV": null, "lower_mark_eV": null, "upper_mark_eV": -2.8}, "Cl 3p": {"electrons_per_atom": 5.6, "centre_eV": -3.19, "lower_mark_eV": -4.9, "upper_mark_eV": -2.1}}, "shares_within_0.3_eV_of_the_valence_band_top_percent": {"In 5s": 46, "Cl 3p": 44, "Mn 3d": 5, "the rest": 4}, "shares_within_0.3_eV_of_the_conduction_band_bottom_percent": {"In 5s": 46, "Cl 3p": 30, "Mn 3d": 2, "In 5p": 1, "the rest": 21}, "shares_of_the_highest_filled_state_percent": {"In 5s": 46, "Cl 3p": 45, "Mn 3d": 6, "the rest": 3}, "shares_of_the_lowest_empty_state_percent": {"In 5s": 44, "Cl 3p": 28, "In 5p": 1, "Mn 3d": 1, "the rest": 26}}, "structure": {"cell": {"a": 6.83, "b": 7.071, "c": 13.01, "alpha": 75.59, "beta": 78.4, "gamma": 64.16}, "sites": [["K", "2i", 0.0901, 0.1451, 0.6321], ["K", "2i", 0.3648, 0.3616, 0.871], ["Mn", "2i", 0.2661, 0.2486, 0.2474], ["In", "1a", 0, 0, 0], ["In", "1h", 0.5, 0.5, 0.5], ["Cl", "2i", 0.0207, 0.6373, 0.6083], ["Cl", "2i", 0.0609, 0.2286, 0.1072], ["Cl", "2i", 0.1031, 0.6783, 0.1515], ["Cl", "2i", 0.3888, 0.8706, 0.3183], ["Cl", "2i", 0.3911, 0.8715, 0.9265], ["Cl", "2i", 0.4586, 0.7001, 0.6894]], "relaxed_in": "r²SCAN+U+rVV10 (U = 1.7 eV on Mn)", "starting_structure": "a calculated one from the Alexandria database"}, "ground_state": {"method": "r²SCAN+U+rVV10", "program": "our DFT code", "energy_above_hull_meV_per_atom": 66, "magnetic_order": "antiferromagnetic", "kind_of_order_is_decided_in_this_method": false}, "notes_on_the_results": {"notes": ["Part of In 5p lies far down, among the s bands, which pull its lower mark down to −15.9 eV, and can pull its centre too, which comes out at −8.13 eV, so neither is given as a value.", "The highest energy at which K 3p holds most of the states is −13.04 eV, and the next band begins 5.90 eV above that.", "The remaining notes are on the crystal's structure and ground state.", "The crystal's relaxation began in space group R-3 with 10 atoms in the primitive cell, and didn't keep that symmetry.", "Against the structure on which the magnetic orders were first compared, the lowest one's relaxation strains the crystal by up to 6.6% and shifts atoms by up to 0.83 Å."]}, "run_times": {"this_property": ["Our DFT code, r²SCAN+U+rVV10 single point with density of states (40 atoms, 48 k-points, 243-point k-mesh for the density of states, spin-polarised): 10 min on 16 vCPUs (Intel Xeon)."]}}